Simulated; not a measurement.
{"formula": "RbFeMo2O8", "space_group": "P-3m1", "property": "the electronic and static permittivities, Born charges and optical vibrations at Γ", "method": {"name": "the dielectric response, starting from the crystal as relaxed in PBE0", "program": "our DFT code", "as_run": ["Our DFT code calculated the response to a field and the vibrations at Γ by perturbation theory in PBE0, for the relaxed crystal, in its magnetic order and averaged over that order's domains. The force constants come from a coarser k-mesh than usual, on which soft polar vibrations come out too soft."], "in_general": "Perturbation theory gives the electronic permittivity and, except in most magnets, the Born charges. Where it can't take the ground state's functional, another stands in. Harmonic vibrations give the ions' part. Against measurements, r²SCAN's electronic permittivity was typically 5% off (HSE06's 2%), at worst 31% high or 66% low, and the top frequency 3%. Across 120 crystals, r²SCAN's static permittivity was typically 4% off below 20, and 21% above. Our DFT code gives the electrons' response and force constants. A repeat uses VASP. Our own scripts take slopes where runs give only forces or Berry phases, impose symmetry and sum rules, find the modes, and apply Gonze and Lee's formulas."}, "caution": "Some of these results are doubtful; see the notes after them.", "values": {"electronic_permittivity": null, "static_permittivity": null, "refractive_index": null, "birefringence": null, "lowest_optical_vibration_at_Γ_in_cm⁻¹": null, "highest_vibration_at_Γ_without_the_longitudinal_shift_in_cm⁻¹": null, "highest_vibration_at_Γ_with_the_longitudinal_shift_in_cm⁻¹": null}, "structure": {"cell": {"a": 5.695, "c": 7.7}, "sites": [["Rb", "1a", 0, 0, 0], ["Fe", "1b", 0, 0, 0.5], ["Mo", "2d", "1/3", "2/3", 0.276], ["O", "2d", "1/3", "2/3", 0.0544], ["O", "6i", 0.1629, 0.8371, 0.3468]], "relaxed_in": "PBE0", "starting_structure": "a calculated one from the Materials Project"}, "notes_on_the_results": {"notes": ["Our DFT code calculated the response to a field and the vibrations at Γ by perturbation theory in PBE0, for the relaxed crystal, in its magnetic order and averaged over that order's domains. The force constants come from a coarser k-mesh than usual, on which soft polar vibrations come out too soft.", "This tool's values are printed only as calculated, and are too unsure to count as results. It has a soft vibration that may be polar, which may need a finer k-mesh than is used for a cell of this size.", "Electronic permittivity ε∞, with the ions held: 3.23 in the plane of a and b and 2.87 along c, with a mean of 3.11. Well below the gap and above the vibrations, the mean gives a refractive index of 1.765, and the birefringence is 0.104, with the lower index for a field along c.", "Born charges in e, as means over directions: Rb +1.28, Fe +5.21 (principal values +4.13, +5.75 and +5.75), Mo +4.42 (principal values +3.86, +4.71 and +4.71), O1 −1.35 (principal values −2.76, −0.64 and −0.64), O2 −2.11 (principal values −4.66, −0.84 and −0.82).", "Static permittivity, with the ions free and the cell held: 10.8 in the plane of a and b and 6.11 along c, with a mean of 9.21. Of the 6.10 that the ions add to the mean, 2.90 comes from the vibration at 225 cm⁻¹ (kinetic energy 77% Fe and 20% O), 0.87 from that at 808 cm⁻¹ (79% O and 21% Mo) and 0.65 from that at 53 cm⁻¹ (80% Rb). The polar vibrations' mean frequency, weighted by what each adds and taken over inverse squares, is 124 cm⁻¹.", "Optical vibrations at Γ, without the longitudinal shift, run from 32 to 1014 cm⁻¹, and number 33. The lowest one's kinetic energy is 100% O, and the highest one's 100% O. With the field that a long polar wave brings, the polar vibrations reach 1006 cm⁻¹ at most, so the highest frequency is still the 1014 of one that isn't polar."], "on_the_method": {"caveats": ["This tool's values are printed only as calculated, and are too unsure to count as results. It has a soft vibration that may be polar, which may need a finer k-mesh than is used for a cell of this size."]}}, "run_times": {"this_calculation": ["Our DFT code, PBE0 DFPT Γ-point phonons with their ground state (24 atoms, 12 k-points, spin-polarised): 2.3 h on 32 vCPUs (Intel Xeon).", "Our DFT code, PBE0 single point (24 atoms, 12 k-points, spin-polarised): 35 s on 16 vCPUs (Intel Xeon).", "Our DFT code, PBE0 DFPT permittivity and Born charges with their ground state (24 atoms, 12 k-points, spin-polarised): 11 min on 32 vCPUs (AMD EPYC).", "Together these used 79 vCPU-hours."]}}